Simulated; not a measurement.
{"formula": "BiSiSe3", "space_group": "R-3", "property": "self-trapping of a carrier as a small polaron", "of": {"carrier": "hole"}, "method": {"name": "r²SCAN+rVV10 supercell at one k-point, searched from several distortions in PBEsol, with the carrier's self-interaction avoided by taking its energy from an orbital of the distorted, neutral cell and its forces from a run with a twentieth of it", "program": "VASP 6.6.1, with our DFT code for the permittivities", "known_error": "In 34 cases in oxides and halides, of which only three were free holes, it agreed with measurement on whether a carrier traps itself."}, "notes": ["A starting distortion around a single atom was calculated for Se and Bi, and for no other element.", "The values leave out spin–orbit coupling.", "The remaining notes are on the crystal's structure and ground state.", "The ground state's two gaps alone don't show whether spin–orbit coupling has inverted the bands.", "Without spin–orbit coupling, the gap in r²SCAN+rVV10 of a compound of Pb, Bi or Po can be far wider than the real one, as it is in PbTe and Bi₂Te₃.", "With spin–orbit coupling a gap in r²SCAN+rVV10 is usually too narrow, unless the bands are inverted, so it needn't be nearer the real one than the gap without."], "values": {"trapping_energy_eV": 0.0}, "structure": {"cell": {"a": 6.797, "c": 20.546}, "sites": [["Bi", "6c", 0, 0, 0.1671], ["Si", "6c", 0, 0, 0.4442], ["Se", "18f", 0.0018, 0.3207, 0.5908]], "relaxed_in": "r²SCAN+rVV10", "starting_structure": "a guess, made by putting other elements into another crystal's structure, and relaxing or resizing it with learned potentials"}, "ground_state": {"method": "r²SCAN+rVV10", "program": "our DFT code", "energy_above_hull_meV_per_atom": 0, "magnetic_order": "none"}, "notes_on_the_results": {"notes": ["The supercell has 50 atoms, and its images lie 10.4 Å apart. In that cell, at one mean-value k-point, away from Γ, VASP relaxed five starting distortions with PBEsol, in which none bound the hole, and then the likeliest of them with r²SCAN+rVV10. In r²SCAN+rVV10, at that k-point, the undistorted cell's highest filled orbital is 82% on Se, 10% on Bi and 8% on Si, counting only what lies within spheres about the atoms.", "No self-trapped hole was found. From the likeliest starting structure it spread too far to count as localised in both functionals, even when the forces that it exerts on the atoms were artificially increased. So the trapping energy is given as 0. A large polaron, wider than the cell, isn't ruled out."]}, "run_times": {"this_property": ["Our DFT code, r²SCAN single point, 2 runs (10 atoms): 10 s (50 k-points) and 22 s (196 k-points) on 4 vCPUs (Intel Xeon).", "Our DFT code, r²SCAN single point with band energies, 2 runs (10 atoms, 50 k-points): 9 s (bands at 3 k-points) and 19 s (bands at 36 k-points) on 4 vCPUs.", "Our DFT code, r²SCAN DFPT Γ-point phonons, permittivity and Born charges with their ground state (10 atoms, 98 k-points, further k-points of its own for the field's response): 97 s on 16 vCPUs (Intel Xeon).", "pydefect, finite-size charge corrections, 2 runs: 3 s each on 4 vCPUs (AMD EPYC)."]}}